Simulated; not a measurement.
{"formula": "TiCrMnAl", "space_group": "F-43m", "property": "optical response and colour of a metal", "method": {"name": "r²SCAN", "program": "dft", "known_error": "In our tests on 21 metals, its reflectance near 633 nm missed the measured one by 4 percentage points in the median, but by 19 to 28 in copper, TiN and AuAl₂, and in an earlier test by 38 in VN."}, "notes": ["The spectrum is that of independent particles, without local fields or spin–orbit coupling. The free electrons' damping isn't calculated, but taken as 0.1 eV. The transitions between bands are smeared by 0.1 eV, and their lifetimes, which would smooth peaks and dips, are left out.", "A reflectance is a flat surface's at normal incidence, and the colour is that of its mirror reflection in daylight. They and ε are means over polarisations. The film is free-standing and has that mean ε, and the sunlight is AM1.5G. The sphere is far smaller than the wavelength, and a value for a range is a mean over photon energy. The dip is the lowest clear local minimum from 390 to 750 nm, and its place is only rough.", "These are the figures of the magnetic order that is given, and can change much with that order. The plasma energy and colour can be far off if the moments are false.", "The lowest plasmon is taken as the first energy at which ε₁ rises through zero with an ε₂ under 2, or under 5 if that zero is sharp. The strongest peak of energy loss can lie far higher. Over 8 eV ε₁ often grazes zero, so the plasmon can be many eV wide, and another zero could have counted. Its energy hasn't been tested against measurement.", "The remaining notes are on the crystal's structure and ground state.", "r²SCAN puts the magnetic metals Cr, Fe and Co too low in energy beside many of their compounds, so one that has been made can seem unstable, most of all where that element is among its competing phases.", "r²SCAN can give a metal moments that are too large, or that the real one lacks, and can choose the wrong order."], "caution": "The crystal's structure or ground state is in some doubt; see the notes after the results.", "structure": {"cell": {"a": 6.049}, "sites": [["Ti", "4a", 0, 0, 0], ["Cr", "4c", 0.25, 0.25, 0.25], ["Mn", "4d", 0.75, 0.75, 0.75], ["Al", "4b", 0.5, 0.5, 0.5]], "relaxed_in": "r²SCAN", "starting_structure": "a calculated one from the Open Quantum Materials Database"}, "values": {"unscreened_plasma_energy_of_free_electrons_eV": 1.33, "lowest_plasmon_eV": 18.43, "interband_onset_eV": null, "reflectance_percent": {"450 nm": 50, "550 nm": 53, "633 nm": 54, "650 nm": 54}, "permittivity_at_633_nm": {"ε1": 7.9, "ε2": 26}, "dip_in_reflectance": {"wavelength_nm": 400, "reflectance_percent": 48}, "interband_ε2": {"0.5 eV": 16, "0.75 eV": 23, "1 eV": 29, "1.25 eV": 32, "1.5 eV": 30, "2 eV": 26, "3 eV": 18, "5 eV": 7.8}, "colour_CIELAB": {"L*": 78, "a*": 1, "b*": 3, "C*": 3}, "sunlight_absorbed_by_an_opaque_piece_percent": 46, "daylight_through_a_10_nm_film_percent": 19, "absorption_of_a_small_sphere_in_water_um2_per_um3": {"400 to 700 nm": 11, "700 to 1350 nm": 3.2}, "mean_interband_ε2_from_800_to_2500_nm": 27}, "ground_state": {"method": "r²SCAN", "program": "dft", "energy_above_hull_meV_per_atom": 75, "magnetic_order": "ferrimagnetic", "kind_of_order_is_decided_in_this_method": false}, "notes_on_the_results": {"notes": ["The mean ε₁ first rises through zero at 0.11 eV, but with an ε₂ of 136 that is too damped to count as a plasmon. The lowest zero that is sharp, or has little loss, is the plasmon at 18.43 eV.", "Up to 8 eV, the mean ε₂ of the transitions between bands has a local peak of 32 at 1.3 eV. It is already over 1 at 0.3 eV, the lowest energy that is looked at, so no onset is given. A clear window, in which it stays under 1 just above the plasmon, is looked for only where the plasmon lies under 5 eV.", "The absorption of a small sphere of it in water has no strong, clear peak between 0.5 and 5 eV, but rises to 69 μm² per μm³ by 5 eV. The sphere's plasmon needs ε₁ near −3.5 and a small ε₂.", "The remaining notes are on the crystal's structure and ground state.", "The magnetic order is undecided, since the lowest states are too close to rank with confidence.", "In its magnetic order, a distortion shifts atoms by up to 0.05 Å, which is averaged out in the structure that is given."]}, "run_times": {"this_property": ["r²SCAN single point with independent-particle optics (16 atoms, 1,024 k-points, 222 bands, k·p interpolation between the k-points, spin-polarised): 2.2 min on 16 vCPUs (AMD EPYC)."]}}